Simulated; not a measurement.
{"formula": "CuBr", "space_group": "F-43m", "property": "a first look at the mean thermal expansion and, from orthorhombic up, each axis's", "method": {"name": "quasi-harmonic phonons in a learned potential, starting from the crystal as relaxed in r²SCAN", "program": "the learned potential PET-OMAD", "settings": {"potential": "PET-OMAD"}, "run_in": "PET-OMAD", "in_general": "The potential, not DFT, relaxes the crystal, whose phonons are calculated with it pulled and pushed. Grüneisen's relation gives the expansion, at the volume of 0 K. A potential's phonons can change erratically with strain. Which axis expands most is often wrong. The potential gives the forces and stresses. Our own scripts relax the crystal and take its compliance and force constants by finite differences, phonopy interpolates those, and the scripts sum over the modes."}, "structure": {"cell": {"a": 5.656}, "sites": [["Cu", "4a", 0, 0, 0], ["Br", "4c", 0.25, 0.25, 0.25]], "relaxed_in": "r²SCAN", "starting_structure": "a measured one from the Crystallography Open Database"}, "values": {"mean_linear_thermal_expansion_at_300_K_by_a_learned_potential_in_10⁻⁶/K": null, "mean_linear_thermal_expansion_from_300_to_1000_K_by_a_learned_potential_in_10⁻⁶/K": null, "mean_Grüneisen_parameter_at_300_K_by_a_learned_potential": null, "thermal_pressure_coefficient_at_300_K_by_a_learned_potential_in_MPa/K": null, "Reuss_bulk_modulus_at_300_K_by_a_learned_potential_in_GPa": null, "heat_capacity_at_constant_pressure_at_300_K_by_a_learned_potential_in_J/(K·mol_of_atoms)": null, "thermal_expansion_along_a_at_300_K_by_a_learned_potential_in_10⁻⁶/K": null, "thermal_expansion_along_b_at_300_K_by_a_learned_potential_in_10⁻⁶/K": null, "thermal_expansion_along_c_at_300_K_by_a_learned_potential_in_10⁻⁶/K": null}, "notes_on_the_results": {"notes": ["Thermal expansion, quasi-harmonic to first order, in the learned potential PET-OMAD, which learned PBEsol. The potential itself relaxed the crystal, to 21.78 Å³ per atom, and every value here is for that structure, which DFT didn't relax. The expansion isn't settled, since some modes change so steeply with strain that the approximation fails by 300 K, as it does near a soft mode or in a very anharmonic crystal. Taken at face value it gives a mean linear coefficient of 9.6 × 10⁻⁶/K. The numbers that follow may be far off, and aren't counted as results. The phonons are on a dense mesh, with the crystal pulled and pushed a little. It leaves out electrons, spins, defects, melting and other changes of phase, and any anharmonicity beyond the modes' shift with strain.", "At 300 K the mean linear coefficient is 9.6 × 10⁻⁶/K. The mean coefficient is 4.4 at 100 K, 8.6 at 200 K, 10.0 at 400 K, 10.1 at 500 K, 10.3 at 700 K, 10.4 at 1000 K and 10.4 at 1300 K, and averages 10.2 from 300 to 1000 K. The modes and the stiffness are kept as at 0 K, so a real crystal's coefficient usually rises further when hot.", "At 300 K the coefficient is the mean Grüneisen parameter, 0.84, times the heat capacity, 1.83 J/(K cm³), over three times the bulk modulus, 53.2 GPa by Reuss's bound, all at the volume that zero-point motion gives at 0 K. The first two multiply to the thermal pressure coefficient, by which the pressure rises at fixed volume: 1.53 MPa/K.", "The lowest third of the modes, at 37 cm⁻¹ on average and with 62% of their kinetic energy on Cu, have a Grüneisen parameter of −2.33, and add −9.2 × 10⁻⁶/K to the mean coefficient. For the middle third (130 cm⁻¹, 60% on Cu) those are 2.43 and 9.3, and for the highest (168 cm⁻¹, 72% on Br) 2.54 and 9.5.", "Modes with a negative Grüneisen parameter, which stiffen as the crystal swells, take 9.2 × 10⁻⁶/K from the mean coefficient, which is 49% of what the rest adds. They lie at 36 cm⁻¹ on average, with 61% of their kinetic energy on Cu.", "Zero-point motion changes the static crystal's volume by +0.57%, and warming to 300 K by a further +0.45%. That takes the bulk modulus from the static crystal's 54.6 GPa to 52.1. The heat capacity at 300 K is 24.2 J/(K·mol of atoms) at constant volume, and 24.4 at constant pressure."]}, "run_times": {"this_calculation": ["The learned potential PET-OMAD, relaxation (2 atoms): 6 s on 4 vCPUs (AMD EPYC).", "The learned potential PET-OMAD, relaxation, and quasi-harmonic phonons in supercells (2-atom unit cell): 16 s on 4 vCPUs (AMD EPYC).", "Together these used 88 vCPU-seconds."]}}